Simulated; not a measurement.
{"material": "amorphous Sb₃₄Ge₁₇Se₄₉", "family": "infrared chalcogenide glasses", "design": {"base": "Se", "second": "Sb", "second_percent": 34, "third": "Ge", "third_percent": 17, "fourth": null, "fourth_percent": 0}, "nominal_atomic_percent": {"Ge": 17.0, "Sb": 34.0, "Se": 49.0}, "method": "One cell of this glass, which learned potentials quenched from the melt and DFT then relaxed. One cell's values scatter about the glass's. The melts were cooled under a load, which was chosen to bring six trial glasses near their measured densities. So fast a quench leaves more disorder than a real glass has, and the composition may really crystallise or unmix. VASP then calculated the cells in r²SCAN+rVV10 at one k-point, without spin. A cell counts as relaxed if no force is over 0.15 eV/Å. A learned potential proposes how the ions follow a strain or a field, and directions in which it slides are pinned. That can leave one cell's modulus a fifth too high. The moduli are Voigt's averages, an upper bound. Neighbours are counted within 0.4 Å of the sum of their covalent radii but not across four-membered rings, and their means are over the atoms. The mean bond length averages each kind of bond's median. The formation energy is from the elements' crystals and molecules, whose runs had their own cutoff and k-meshes, with no correction. The electrons' responses are plain r²SCAN's. The spectrum is of independent electrons on a finer mesh, with the empty bands raised by HSE06's shift. Tauc's line is fitted where α is 100,000 to 400,000 per cm. The index is at 1550 nm, from that spectrum alone. The index leaves out the defects' absorption, below the Tauc gap or under 0.25 eV in r²SCAN. A nearly gapless cell's index can be a fifth from the others'.", "check_against_measurements": {"summary": "Against measurements on chalcogenide films and glasses, this method's mean error, and its root-mean-square error in a change, were: density 3% low and 4% (32 cases, and 1 with no value); Young's modulus 14% low and 20% (32 cases); index 7% high and 11% (18 cases); dielectric constant κ 4% high and 24% (8 cases, and 2 with no value); Tauc gap 22% low and 29% (27 cases). Over amorphous materials of all sorts, they were 1% high and 2% for 50 bond lengths, and 1% high and 13% for 53 coordination numbers. Between like materials the Tauc gap did no better than predicting no change. There were too few cases to judge dielectric constant κ. No formation energy or thermal conductivity was compared.", "properties": {"density": {"bar": "met", "least_change_taken_as_resolved": "10%"}, "Young's modulus": {"bar": "missed, with an error in a change of 20%, against a bar of 13% and 44% for predicting no change", "least_change_taken_as_resolved": "22%"}, "refractive index": {"bar": "missed, with an error in a change of 11%, against a bar of 3.5% and 22% for predicting no change", "least_change_taken_as_resolved": "13%"}, "mean bond length": {"bar": "missed, with an error in a change of 2.7% among films, against a bar of 2% and 22% for predicting no change", "least_change_taken_as_resolved": "4%"}, "mean coordination number": {"bar": "missed, with an error in a change of 13% (15% among films), against a bar of 10% and 69% for predicting no change", "least_change_taken_as_resolved": "17%"}}, "failed": {"Tauc gap, between like materials": "an error in a change of 29%, against a bar of 9% and 24% for predicting no change"}}, "atoms_in_the_cell": {"Ge": 17, "Sb": 34, "Se": 49}, "density_g_per_cm3": 5.161, "youngs_modulus_gpa": 23.744, "mean_coordination": 2.78, "mean_bond_length_angstrom": 2.602, "formation_energy_ev_per_atom": -0.123, "static_dielectric_constant": 23.266, "refractive_index": 3.695, "tauc_gap_ev": 0.937, "bulk_modulus_gpa": 19.239, "shear_modulus_gpa": 9.173, "electronic_dielectric_constant": 12.29, "hse06_gap_between_levels_at_gamma_ev": 1.082, "failures": [], "structure_from_the_learned_potential": {"cubic_cell_side_angstrom": 14.308, "positions_angstrom": {"Ge": [[7.099, 12.443, 14.121], [10.842, 6.912, 3.251], [12.019, 10.61, 3.045], [8.885, 2.549, 7.402], [3.376, 12.007, 0.696], [8.709, 0.633, 11.841], [1.798, 3.676, 0.128], [4.059, 11.652, 3.151], [13.117, 6.883, 7.008], [2.82, 0.412, 2.859], [14.109, 7.518, 1.706], [6.391, 4.832, 8.942], [4.553, 8.673, 3.775], [12.356, 6.553, 0.012], [12.807, 8.36, 3.678], [14.013, 3.003, 12.186], [10.145, 13.727, 13.519]], "Sb": [[8.624, 3.594, 3.595], [6.559, 1.385, 0.98], [7.137, 8.254, 1.127], [3.764, 11.024, 10.382], [1.069, 9.637, 0.687], [11.905, 3.771, 5.607], [7.971, 0.508, 8.849], [11.266, 1.339, 10.172], [9.528, 8.56, 6.179], [4.465, 1.692, 7.646], [1.034, 8.604, 12.225], [0.548, 3.796, 2.484], [5.577, 2.61, 10.182], [12.754, 10.828, 0.476], [10.675, 13.906, 7.981], [9.67, 11.59, 9.236], [13.432, 0.871, 1.595], [1.647, 13.418, 6.841], [6.828, 8.133, 7.403], [3.143, 4.284, 10.499], [1.144, 1.962, 6.305], [5.565, 6.644, 5.21], [5.016, 5.059, 2.381], [10.662, 14.204, 1.885], [11.52, 7.189, 10.359], [10.563, 4.445, 13.389], [9.825, 12.687, 4.638], [4.285, 6.009, 12.553], [4.254, 6.441, 8.805], [7.257, 5.793, 12.46], [14.153, 1.119, 10.211], [14.169, 10.469, 8.71], [5.649, 10.808, 7.255], [14.096, 13.214, 13.929]], "Se": [[3.143, 10.031, 8.093], [13.161, 1.546, 5.105], [0.491, 10.951, 11.198], [1.612, 6.213, 2.585], [12.204, 2.446, 13.752], [9.612, 10.614, 3.081], [3.71, 8.815, 11.837], [4.168, 13.681, 4.511], [3.937, 0.235, 0.756], [10.487, 7.822, 1.111], [3.472, 5.739, 6.416], [1.564, 1.708, 13.181], [6.443, 14.173, 12.624], [11.585, 9.887, 8.834], [7.329, 13.435, 2.001], [2.736, 2.716, 3.486], [6.315, 11.035, 9.767], [5.398, 10.866, 14.054], [7.413, 8.345, 12.868], [10.93, 3.32, 8.357], [10.795, 6.401, 7.176], [9.157, 11.518, 13.456], [4.246, 3.871, 0.012], [9.485, 1.715, 5.195], [13.946, 7.115, 9.249], [3.078, 14.161, 8.893], [9.368, 2.184, 1.475], [13.762, 13.048, 8.291], [2.612, 9.99, 4.188], [11.825, 4.695, 11.163], [12.354, 12.171, 4.85], [8.409, 2.929, 12.369], [13.845, 8.772, 5.791], [7.375, 4.312, 6.788], [6.104, 2.61, 3.417], [11.518, 4.646, 2.903], [0.621, 5.148, 12.956], [12.083, 13.287, 12.172], [8.546, 11.474, 6.843], [6.111, 10.497, 3.714], [8.072, 6.124, 10.014], [6.353, 0.116, 6.829], [4.486, 7.816, 1.453], [7.35, 5.554, 1.344], [0.376, 2.979, 8.576], [12.314, 8.331, 12.583], [14.165, 5.095, 5.884], [8.672, 7.063, 4.226], [0.833, 13.45, 2.915]]}}, "structure_relaxed_by_dft": {"cubic_cell_side_angstrom": 14.381, "positions_angstrom": {"Ge": [[7.154, 12.475, 14.334], [10.899, 6.919, 3.266], [12.101, 10.616, 3.136], [8.899, 2.62, 7.399], [3.401, 12.082, 0.703], [8.801, 0.425, 11.881], [1.796, 3.685, 0.129], [4.061, 11.744, 3.179], [13.138, 6.925, 7.062], [2.802, 0.464, 2.841], [14.196, 7.48, 1.719], [6.412, 4.832, 8.995], [4.62, 8.759, 3.794], [12.454, 6.447, 0.05], [12.884, 8.343, 3.709], [14.11, 3.074, 12.181], [10.208, 13.746, 13.681]], "Sb": [[8.681, 3.658, 3.517], [6.626, 1.435, 0.945], [7.218, 8.249, 1.117], [3.803, 11.069, 10.493], [1.109, 9.608, 0.695], [11.92, 3.806, 5.614], [7.966, 0.557, 8.802], [11.273, 1.459, 10.195], [9.517, 8.654, 6.135], [4.53, 1.696, 7.538], [1.052, 8.628, 12.266], [0.611, 3.86, 2.527], [5.493, 2.599, 10.173], [12.86, 10.821, 0.541], [10.683, 14.122, 7.992], [9.791, 11.774, 9.33], [13.464, 0.915, 1.532], [1.614, 13.471, 6.766], [6.832, 8.269, 7.409], [3.141, 4.326, 10.467], [1.036, 1.978, 6.288], [5.611, 6.744, 5.253], [5.027, 5.067, 2.381], [10.728, 14.348, 1.944], [11.634, 7.245, 10.467], [10.525, 4.356, 13.323], [9.955, 12.766, 4.799], [4.258, 5.958, 12.624], [4.301, 6.514, 8.826], [7.255, 5.759, 12.517], [14.132, 1.047, 10.261], [14.21, 10.576, 8.828], [5.602, 10.95, 7.298], [14.125, 13.245, 14.031]], "Se": [[3.171, 10.154, 8.138], [13.093, 1.511, 5.187], [0.52, 11.029, 11.312], [1.681, 6.227, 2.682], [12.265, 2.424, 13.705], [9.69, 10.707, 3.189], [3.774, 8.817, 11.881], [4.098, 13.777, 4.546], [3.954, 0.215, 0.76], [10.557, 7.823, 1.112], [3.494, 5.807, 6.434], [1.544, 1.728, 13.244], [6.538, 14.184, 12.787], [11.651, 9.988, 8.975], [7.333, 13.578, 2.088], [2.776, 2.767, 3.527], [6.328, 11.168, 9.805], [5.429, 10.896, 14.19], [7.433, 8.315, 12.927], [10.913, 3.426, 8.401], [10.794, 6.545, 7.302], [9.233, 11.508, 13.77], [4.251, 3.853, 0.054], [9.509, 1.808, 5.175], [14.031, 7.207, 9.285], [3.166, 14.176, 8.741], [9.443, 2.232, 1.391], [13.86, 13.174, 8.353], [2.669, 10.044, 4.256], [11.967, 4.724, 11.184], [12.476, 12.195, 4.931], [8.503, 2.81, 12.257], [13.928, 8.773, 5.831], [7.328, 4.319, 6.814], [6.176, 2.633, 3.365], [11.558, 4.648, 2.918], [0.694, 5.229, 13.03], [12.135, 13.303, 12.286], [8.688, 11.48, 6.948], [6.148, 10.613, 3.701], [8.115, 6.122, 10.063], [6.456, 0.158, 6.713], [4.564, 7.845, 1.479], [7.368, 5.551, 1.309], [0.314, 2.906, 8.591], [12.451, 8.307, 12.712], [14.189, 5.108, 5.94], [8.737, 7.016, 4.247], [0.811, 13.59, 2.917]]}}, "run_times": ["melt and quench on a learned NEP in LAMMPS, and an anneal on PET-MAD-S 1.6, 6 runs (100 atoms): 995 to 1,332 s each on 4 vCPUs (AMD EPYC).", "r²SCAN+rVV10 relaxation in VASP, 6 runs (100 atoms): 365 to 1,662 s each on 16 vCPUs (AMD EPYC, Intel Xeon).", "r²SCAN response to a field in VASP, 3 runs (100 atoms): 1,494 to 2,938 s each on 16 vCPUs (AMD EPYC, Intel Xeon).", "r²SCAN+rVV10 force constants in VASP, 3 runs (100 atoms): 497 to 798 s each on 16 vCPUs (AMD EPYC, Intel Xeon).", "r²SCAN+rVV10 elastic constants in VASP, 6 runs (100 atoms): 607 to 1,235 s each on 16 vCPUs (AMD EPYC, Intel Xeon).", "HSE06 levels in VASP, 4 runs (100 atoms): 159 to 224 s each on 16 vCPUs (AMD EPYC, Intel Xeon).", "r²SCAN optical spectrum in VASP, 4 runs (100 atoms): 374 to 752 s each on 16 vCPUs (AMD EPYC, Intel Xeon).", "r²SCAN response to a field in VASP, with no result: 6,888 s on 16 vCPUs (Intel Xeon)."]}